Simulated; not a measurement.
{"formula": "LiBr", "space_group": "Fm-3m", "property": "the electronic and static permittivities, Born charges and optical vibrations at Γ", "method": {"name": "the dielectric response, starting from the crystal as relaxed in r²SCANh", "program": "our DFT code", "run_in": "r²SCANh", "as_run": ["Our DFT code calculated the response to a field and the vibrations at Γ by perturbation theory in r²SCANh, for the relaxed crystal."], "by_quantity": ["birefringence: r²SCANh, of the electrons alone, at long wavelengths; in size", "refractive index: r²SCANh, of the electrons alone, at long wavelengths"], "in_general": "Perturbation theory gives the electronic permittivity and, except in most magnets, the Born charges. Where it can't take the ground state's functional, another stands in. Harmonic vibrations give the ions' part. Against measurements, r²SCAN's electronic permittivity was typically 5% off (HSE06's 2%), at worst 31% high or 66% low, and the top frequency 3%. Across 120 crystals, r²SCAN's static permittivity was typically 4% off below 20, and 21% above. Our DFT code gives the electrons' response and force constants. A repeat uses VASP. Our own scripts take slopes where runs give only forces or Berry phases, impose symmetry and sum rules, find the modes, and apply Gonze and Lee's formulas."}, "notes": ["Our DFT code calculated the response to a field and the vibrations at Γ by perturbation theory in r²SCANh, for the relaxed crystal."], "structure": {"cell": {"a": 5.481}, "sites": [["Li", "4a", 0, 0, 0], ["Br", "4b", 0.5, 0.5, 0.5]], "relaxed_in": "r²SCANh", "starting_structure": "a measured one from the Crystallography Open Database"}, "values": {"electronic_permittivity": 3.17, "static_permittivity": 14.7, "refractive_index": 1.78, "birefringence": 0, "lowest_optical_vibration_at_Γ_in_cm⁻¹": 156, "highest_vibration_at_Γ_without_the_longitudinal_shift_in_cm⁻¹": 156, "highest_vibration_at_Γ_with_the_longitudinal_shift_in_cm⁻¹": 336}, "notes_on_the_results": {"notes": ["Electronic permittivity ε∞, with the ions held: 3.17. Well below the gap and above the vibrations, the mean gives a refractive index of 1.780.", "Born charges in e, as means over directions: Li +1.22, Br −1.22.", "Static permittivity, with the ions free and the cell held: 14.7. The ions' part comes from the vibration at 156 cm⁻¹, whose kinetic energy is 92% Li.", "Optical vibrations at Γ, without the longitudinal shift, in cm⁻¹: 156* (×3). Those marked * are infrared-active. With the field that a long polar wave brings, the highest frequency in any direction is 336 cm⁻¹."]}, "run_times": {"this_calculation": ["Our DFT code, r²SCANh DFPT Γ-point phonons with their ground state (2 atoms, 6×6×6 k-mesh): 40 s on 16 vCPUs (Intel Xeon).", "Our DFT code, r²SCANh single point (2 atoms, 4×4×4 k-mesh): 1 s on 16 vCPUs (Intel Xeon).", "Our DFT code, r²SCANh DFPT permittivity and Born charges with their ground state, 2 runs (2 atoms): 6 s (6×6×6 k-mesh) and 8 s (4×4×4 k-mesh) on 16 vCPUs (Intel Xeon).", "Together these used 15 vCPU-minutes."]}}